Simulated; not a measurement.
{"material": "amorphous Hf₇₅Si₁₃Ge₁₂ oxide", "nominal_atomic_percent": {"Ge": 4.0, "Hf": 25.0, "O": 66.67, "Si": 4.33}, "how_its_cells_were_made": "The learned potential PET-MAD-S 1.6 cooled 6 melts of about 100 atoms (starting temperature 4200 to 4400 K) at 93 to 97 K/ps, with its pressure corrected to DFT's, to 45% of their starting temperature, and then to 300 K in a few ps. VASP, in r²SCAN+rVV10 without spin, then relaxed each glass's atoms and volume at 0 K. Springs kept the hot anions from pairing. So fast a quench leaves more disorder than a real glass has, and the composition may really crystallise or unmix.", "cell": "Number 1 of 6. One cell's values scatter about the glass's.", "atoms_in_the_cell": {"Ge": 4, "Hf": 25, "O": 66, "Si": 4}, "structure": {"method": "A learned potential's quench, last relaxed in r²SCAN+rVV10 by our DFT code.", "cubic_cell_side_angstrom": 10.9, "positions_angstrom": {"Ge": [[8.99, 7.46, 9.28], [5.64, 6.44, 0.04], [3.27, 7.83, 3.52], [3.47, 3.48, 4.31]], "Hf": [[6.05, 6.04, 7.9], [1.1, 4.15, 9.49], [8.63, 10.1, 10.55], [6.41, 9.0, 5.7], [7.47, 7.32, 2.9], [8.62, 4.54, 9.92], [0.04, 8.64, 2.85], [2.96, 10.23, 7.13], [8.17, 10.79, 2.75], [6.98, 3.74, 2.4], [3.56, 3.15, 7.19], [2.41, 6.86, 0.41], [2.8, 6.14, 7.16], [3.4, 3.68, 0.93], [3.6, 1.09, 9.79], [5.45, 5.64, 4.91], [10.43, 5.41, 1.41], [2.71, 10.15, 1.07], [5.44, 1.09, 1.31], [5.68, 9.23, 8.87], [6.74, 1.72, 8.42], [6.7, 2.03, 5.12], [0.96, 8.34, 8.86], [10.12, 5.8, 6.77], [9.8, 2.43, 7.36]], "O": [[3.01, 1.31, 7.86], [5.38, 3.24, 1.31], [2.04, 8.71, 10.54], [4.98, 7.43, 9.62], [4.16, 0.11, 2.73], [1.63, 8.09, 4.0], [10.13, 3.66, 5.8], [6.57, 5.51, 3.1], [6.54, 4.87, 6.43], [1.15, 10.09, 2.17], [4.31, 4.92, 8.15], [4.55, 8.91, 4.25], [9.9, 0.48, 9.76], [8.47, 0.88, 4.5], [7.08, 10.75, 8.99], [6.74, 7.24, 4.82], [6.45, 7.39, 1.21], [10.26, 0.67, 6.45], [8.27, 4.42, 1.1], [3.33, 8.25, 1.76], [7.17, 9.29, 3.42], [1.65, 4.9, 0.58], [2.73, 3.7, 2.8], [5.69, 0.23, 4.89], [4.14, 5.67, 0.61], [1.03, 10.33, 8.25], [3.98, 6.29, 3.62], [1.72, 6.35, 9.28], [1.66, 0.47, 10.48], [4.65, 10.48, 0.21], [10.4, 3.93, 10.8], [9.4, 9.76, 1.55], [2.83, 3.13, 9.9], [2.98, 10.64, 5.19], [0.8, 7.06, 1.56], [9.38, 7.06, 2.5], [5.48, 2.25, 6.91], [10.18, 7.54, 7.87], [4.99, 9.78, 6.96], [7.62, 8.43, 9.88], [5.32, 3.46, 4.19], [3.0, 2.29, 5.42], [2.39, 8.25, 7.41], [6.64, 8.02, 7.51], [3.57, 4.72, 5.62], [10.13, 8.78, 9.95], [8.15, 9.84, 6.18], [5.44, 1.89, 9.94], [7.29, 0.19, 0.89], [9.15, 5.81, 5.03], [8.24, 6.03, 8.33], [10.32, 4.37, 3.11], [1.91, 4.22, 7.62], [4.64, 6.84, 6.46], [7.94, 1.93, 6.72], [6.79, 1.63, 2.85], [0.5, 2.11, 8.68], [8.31, 2.76, 9.02], [3.82, 10.13, 8.97], [1.01, 6.2, 6.26], [9.94, 9.79, 4.25], [9.53, 6.31, 10.55], [3.42, 1.62, 0.94], [10.21, 4.41, 8.3], [6.55, 5.26, 9.99], [8.04, 3.48, 4.19]], "Si": [[9.43, 4.32, 4.46], [9.31, 10.71, 5.47], [0.53, 0.6, 9.31], [4.27, 10.55, 4.27]]}}, "density": {"method": "The volume that VASP's r²SCAN+rVV10 gave after the learned potential's quench.", "known_error": "It was 4% from the measured density (root mean square) in 45 oxide glasses and dense films.", "g_per_cm3": 7.59}, "thermal_conductivity": {"method": "Calculated by the harmonic theory of Allen and Feldman, in r²SCAN+rVV10 without spin, by our plane-wave PAW DFT code. That relaxed the cell's atoms again at its volume, to 0.003 eV/Å, and found its force constants by perturbation theory, at 500 eV and Γ. They were interpolated to 4×4×4 wavevectors, with the long-ranged forces of the Born charges. A mode's diffusivity sums its couplings to the others by the heat flux, and we gave that sum's delta function a Gaussian's standard deviation of 1.2 meV, which is four spacings of the lower half of the modes. The modes have Bose–Einstein statistics, and the structure is frozen at every temperature. Anharmonicity, the long free paths of sound waves, any electrons' heat and a film's interfaces are left out.", "known_error": "It usually reads low, and it failed its check on films. For about 55 bulk oxide glasses at room temperature, it gave a median 0.8 of the measured value, and 0.65 to 1.1 for eight in ten. About a quarter of those were measured as diffusivities, which we multiplied by our own heat capacities. For 19 oxide and nitride films the median was 0.8 too, but that range was 0.5 to 1.6, and it predicted the changes between one laboratory's films no better than assuming none. In–Zn and In–Ga–Zn oxides read 0.45 to 0.75, and no oxide of Hf or Zr could be checked. Other temperatures are nearly unchecked, and the cold values can be much lower still, as Si₃N₄'s was at 100 K.", "at_300_k_w_per_m_k": 0.634, "along_x_y_and_z_at_300_k_w_per_m_k": [0.624, 0.62, 0.656], "by_temperature_w_per_m_k": {"100 K": 0.32, "150 K": 0.432, "200 K": 0.519, "250 K": 0.585, "300 K": 0.634, "400 K": 0.697, "500 K": 0.733, "600 K": 0.756}}, "dielectric_response": {"method": "Perturbation theory in r²SCAN+rVV10 by our DFT code, on a shifted 2×2×2 mesh, with the ions' part from the harmonic modes at Γ. One soft mode can dominate that part in a cell.", "known_error": "These weren't themselves checked against measurements. In 356 oxide cells both constants were a median 2% above those of a method in VASP, whose static constant erred by about 25% against measured oxides. That one was 1.6 to 1.8 times too high for five of nine films with much La or Zr, and only 0.4 to 0.6 of the four highest measured constants, those of Nb₂O₅, SrTa₂O₆, LaLuO₃ and a bismuth borate.", "electronic_dielectric_constant": 3.75, "static_dielectric_constant": 12.4, "mean_born_charges_e": {"Ge": 3.47, "Hf": 4.77, "O": -2.24, "Si": 3.64}}, "run_times": ["r²SCAN+rVV10 relaxation, perturbation theory with a field and Allen–Feldman sums in our DFT code (99 atoms): 852 s on 16 vCPUs (AMD EPYC)."]}